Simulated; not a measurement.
{"formula": "GaSb2Te2Cl4", "space_group": "P-1", "property": "Mössbauer parameters", "of": {"nucleus": "121Sb"}, "method": {"name": "r²SCAN+rVV10", "program": "dft", "known_error": "In our tests its isomer shifts missed 16 measured ones by 0.5 mm/s on average, and its quadrupole couplings missed 83 measured ones of various elements, three of them Sb's, by 10% in the median."}, "notes": ["The parameters are for atoms at rest. Velocities are for the γ ray of 37.13 keV. The coupling is eQVzz, for the ground level's tabulated quadrupole moment Q of −543 mb (Stone, IAEA, INDC(NDS)-0833, 2021). A site's number counts its element's sites in the structure's order.", "The isomer shift is against InSb, from the density at the nucleus by a straight line that is fitted to the measured shifts of 16 sites. In our tests that line put InSb itself at +0.47 mm/s, and not at zero. How well it ranks similar crystals hasn't been tested.", "Spin–orbit coupling is left out, which can move the gradients at and beside Sb and Te. In our tests it moved some heavy elements' by next to nothing, and Bi's in Bi₂Se₃ by over half.", "The remaining notes are on the crystal's structure and ground state.", "With spin–orbit coupling a gap in r²SCAN+rVV10 is usually too narrow, so it needn't be nearer the real one than the gap without."], "caution": "The crystal's structure or ground state is in some doubt; see the notes after the results.", "values": {"sites": {"Sb1": {"isomer_shift_mm_per_s": -5.34, "quadrupole_coupling_mm_per_s": 7.3, "Vzz_1e21_V_per_m2": -16.7, "asymmetry": 0.44, "Vzz_axis": "at 36° to its shortest bond (to Te)"}, "Sb2": {"isomer_shift_mm_per_s": -4.88, "quadrupole_coupling_mm_per_s": 11.5, "Vzz_1e21_V_per_m2": -26.2, "asymmetry": 0.57, "Vzz_axis": "at 73° to its shortest bond (to Te)"}, "Sb3": {"isomer_shift_mm_per_s": -4.3, "quadrupole_coupling_mm_per_s": 14.53, "Vzz_1e21_V_per_m2": -33.1, "asymmetry": 0.36, "Vzz_axis": "at 80° to its shortest bond (to Te)"}, "Sb4": {"isomer_shift_mm_per_s": -5.63, "quadrupole_coupling_mm_per_s": 6.28, "Vzz_1e21_V_per_m2": -14.3, "asymmetry": 0.24, "Vzz_axis": "at 31° to its shortest bond (to Te)"}, "Sb5": {"isomer_shift_mm_per_s": -5.4, "quadrupole_coupling_mm_per_s": 6.37, "Vzz_1e21_V_per_m2": -14.5, "asymmetry": 0.07, "Vzz_axis": "at 42° to its shortest bond (to Te)"}, "Sb6": {"isomer_shift_mm_per_s": -4.63, "quadrupole_coupling_mm_per_s": 12.15, "Vzz_1e21_V_per_m2": -27.7, "asymmetry": 0.46, "Vzz_axis": "at 75° to its shortest bond (to Te)"}, "Sb7": {"isomer_shift_mm_per_s": -4.71, "quadrupole_coupling_mm_per_s": 13.24, "Vzz_1e21_V_per_m2": -30.2, "asymmetry": 0.39, "Vzz_axis": "at 79° to its shortest bond (to Te)"}, "Sb8": {"isomer_shift_mm_per_s": -5.13, "quadrupole_coupling_mm_per_s": 7.17, "Vzz_1e21_V_per_m2": -16.4, "asymmetry": 0.61, "Vzz_axis": "at 42° to its shortest bond (to Te)"}}, "mean_isomer_shift_mm_per_s": -5.0}, "structure": {"cell": {"a": 9.58, "b": 13.497, "c": 17.912, "alpha": 71.33, "beta": 86.86, "gamma": 87.26}, "sites": [["Ga", "2i", -0.0077, 0.2566, 0.1887], ["Ga", "2i", 0.0187, 0.7537, 0.1416], ["Ga", "2i", 0.4651, 0.4711, 0.6739], ["Ga", "2i", 0.4878, -0.0006, 0.6617], ["Sb", "2i", 0.0333, 0.2042, 0.6258], ["Sb", "2i", 0.1148, 0.7201, 0.587], ["Sb", "2i", 0.1839, 0.9429, 0.5412], ["Sb", "2i", 0.1974, 0.4874, 0.4682], ["Sb", "2i", 0.2958, 0.2709, -0.0138], ["Sb", "2i", 0.3327, 0.8063, 0.9255], ["Sb", "2i", 0.4297, 1.0213, 0.8937], ["Sb", "2i", 0.4135, 0.4806, 0.1082], ["Te", "2i", 0.0495, 0.4507, 0.6173], ["Te", "2i", 0.0703, 1.0014, 0.3886], ["Te", "2i", 0.1587, 0.248, 0.4722], ["Te", "2i", 0.2302, 0.7216, 0.4361], ["Te", "2i", 0.3113, 0.5218, 0.9556], ["Te", "2i", 0.3045, 0.0351, 0.0392], ["Te", "2i", 0.401, 0.2427, 0.1368], ["Te", "2i", 0.4293, 0.7269, 0.0813], ["Cl", "2i", 0.0339, 0.3692, 0.0715], ["Cl", "2i", 0.0465, 0.8536, 0.0183], ["Cl", "2i", 0.0397, 0.1012, 0.1805], ["Cl", "2i", 0.0564, 0.5923, 0.146], ["Cl", "2i", 0.1264, 0.2986, 0.2688], ["Cl", "2i", 0.1566, 0.8037, 0.2149], ["Cl", "2i", 0.1962, 0.2185, 0.8195], ["Cl", "2i", 0.2229, 0.7338, 0.767], ["Cl", "2i", 0.277, 0.0107, 0.7141], ["Cl", "2i", 0.3166, 0.5512, 0.2912], ["Cl", "2i", 0.3307, 0.4725, 0.7753], ["Cl", "2i", 0.3664, 0.9599, 0.2635], ["Cl", "2i", 0.4086, 0.3487, 0.6268], ["Cl", "2i", 0.4545, 0.6239, 0.5824], ["Cl", "2i", 0.4686, 0.158, 0.3421], ["Cl", "2i", 0.4979, 0.8888, 0.4567]], "relaxed_in": "r²SCAN+rVV10", "starting_structure": "a calculated one from the Materials Project"}, "ground_state": {"method": "r²SCAN+rVV10", "program": "dft", "energy_above_hull_meV_per_atom": 0, "magnetic_order": "none"}, "notes_on_the_results": {"notes": ["By Löwdin's projections, Sb3's valence shell holds 1.86 s and 2.83 p electrons, of which the p orbital along the axis of Vzz holds 1.16 electrons, and the two across it 0.84 each on average; Sb6's valence shell holds 1.87 s and 2.78 p electrons, of which the p orbital along the axis of Vzz holds 1.11 electrons, and the two across it 0.83 each on average; Sb7's valence shell holds 1.87 s and 2.80 p electrons, of which the p orbital along the axis of Vzz holds 1.13 electrons, and the two across it 0.83 each on average. These counts move charge from anions to cations, so they compare only between sites with like neighbours, and to about 0.03 electron. In our tests such counts followed large changes of a gradient, but not always those of about 10%. In a few test crystals an s electron was worth about −19 mm/s of shift, and a p electron +1.", "The remaining notes are on the crystal's structure and ground state.", "The crystal's relaxation moved far from the starting structure.", "The ground state's band edges weren't searched for again with spin–orbit coupling, so its gap with that may be too wide.", "At its size, the gap in r²SCAN+rVV10 is typically 20 to 40% too narrow, by our tests, and can be under half the real one."]}, "run_times": {"this_property": ["r²SCAN+rVV10 single point with electric field gradients (72 atoms, 24 k-points): 1.8 min on 16 vCPUs (AMD EPYC).", "r²SCAN+rVV10 single point (72 atoms, 24 k-points): 3.1 min on 16 vCPUs (AMD EPYC).", "Together these used 78 vCPU-minutes."]}}